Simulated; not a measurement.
{"formula": "Ag3BiF7", "space_group": "Cm", "property": "electric field gradients and quadrupole couplings", "method": {"name": "r²SCAN", "program": "dft", "known_error": "In our tests on 74 crystals, none a known magnet or with a U, 83 quadrupole couplings lay typically 10% from the measured ones, but small ones can be far off, and in four salts with nearly degenerate d orbitals Fe's Mössbauer splittings were mostly 1.6 to 3 times too large."}, "notes": ["The gradients are for atoms at rest. Vzz is the tensor's principal value of largest size. A coupling is the size of eQVzz/h, for the isotope's tabulated quadrupole moment Q (Stone, IAEA, INDC(NDS)-0833, 2021, and for Bi arXiv:2503.19488). A site's number counts its element's sites in the structure's order. The gradients are calculated with harder PAW data than usual, which can change the gradients at elements other than Bi by about a tenth.", "Spin–orbit coupling is left out, which can move the gradients at and beside Bi. In our tests it moved some heavy elements' by next to nothing, and Bi's in Bi₂Se₃ by over half.", "The gradients are those of the magnetic state, whose order, uneven filling of the orbitals or slight distortion can give a site a gradient or an asymmetry that the structure's symmetry forbids. Where it makes a site's atoms differ, the largest is given. An NQR line leaves out the hyperfine field of that order, which would split it.", "The remaining notes are on the crystal's structure and ground state.", "r²SCAN can choose the wrong magnetic order, or give one to a crystal that really has none."], "caution": "The crystal's structure or ground state is in some doubt; see the notes after the results.", "structure": {"cell": {"a": 7.962, "b": 7.844, "c": 6.838, "beta": 126.21}, "sites": [["Ag", "2a", 0, 0, 0], ["Ag", "4b", 0.0131, 0.2405, 0.5023], ["Bi", "2a", 0.5306, 0, 0.9719], ["F", "2a", 0.2182, 0, 0.8634], ["F", "2a", 0.5811, 0, 0.6328], ["F", "2a", 0.9181, 0, 0.2888], ["F", "4b", 0.0873, 0.2947, 0.2296], ["F", "4b", 0.4001, 0.2482, 0.7408]], "relaxed_in": "r²SCAN", "starting_structure": "a calculated one from the Alexandria database"}, "values": {"sites": {"Ag1": {"Vzz_1e21_V_per_m2": 7.41, "asymmetry": 0.09}, "Ag2": {"Vzz_1e21_V_per_m2": 5.53, "asymmetry": 0.29}, "Bi": {"Vzz_1e21_V_per_m2": -14.6, "asymmetry": 0.73, "Vzz_axis": "along a", "isotope": "209Bi", "quadrupole_coupling_size_MHz": 149, "highest_NQR_line_MHz": 23.7}, "F1": {"Vzz_1e21_V_per_m2": 8.71, "asymmetry": 0.34}, "F2": {"Vzz_1e21_V_per_m2": 12.0, "asymmetry": 0.29}, "F3": {"Vzz_1e21_V_per_m2": -4.24, "asymmetry": 0.16}, "F4": {"Vzz_1e21_V_per_m2": 6.19, "asymmetry": 0.69}, "F5": {"Vzz_1e21_V_per_m2": -2.8, "asymmetry": 0.74}}}, "ground_state": {"method": "r²SCAN", "program": "dft", "energy_above_hull_meV_per_atom": 39, "magnetic_order": "antiferromagnetic", "kind_of_order_is_decided_in_this_method": false}, "notes_on_the_results": {"notes": ["By Löwdin's projections, Bi's p orbital along the axis of Vzz holds 0.46 electrons, and the two across it 0.43 each on average. These counts move charge from anions to cations, so they compare only between sites with like neighbours, and to about 0.03 electron. In our tests an imbalance of under 0.2 electron followed the gradient poorly.", "The remaining notes are on the crystal's structure and ground state.", "The magnetic order is undecided, since the lowest states are too close to rank with confidence.", "The gap depends on the order: in r²SCAN and on the same k-points, another state, with a net moment of 1.0 μB per formula unit, has a gap that is 0.18 eV narrower.", "Without a U, the gap in r²SCAN of a compound with moments on an open d shell can be several times too narrow."]}, "run_times": {"this_property": ["r²SCAN single point with electric field gradients (22 atoms, 120 k-points, spin-polarised, 800 eV cutoff): 94 s on 16 vCPUs (AMD EPYC).", "r²SCAN single point (22 atoms, 120 k-points, spin-polarised): 89 s on 16 vCPUs (AMD EPYC).", "Together these used 49 vCPU-minutes."]}}